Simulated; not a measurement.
{"formula": "SrCaTeSe", "space_group": "R3m", "property": "Seebeck coefficient against doping and temperature", "of": {"carriers": "holes"}, "method": {"name": "Boltzmann equation at a constant relaxation time, on r²SCAN's bands with spin–orbit coupling and without rVV10", "program": "The DFT code and BoltzTraP2 26.3.1", "known_error": "In our only tests with gaps over 1 eV in r²SCAN, on three oxides and TiCoSb, whose gaps reach 2.2 eV, it fell short of all 14 measured coefficients, typically by a third."}, "notes": ["Each mass is that of one parabolic band with as many holes and the same conductivity or Seebeck coefficient.", "The values without an axis are for grains of all orientations side by side.", "While one sign of carrier conducts, the coefficient depends on how the relaxation time changes with energy, and not on its length. The second set of values has scattering in proportion to the density of states, which in doped crystals missed measurements by more, nearly always falling short, and sometimes had the wrong sign.", "Doping only moves the Fermi level in the static crystal's bands, which is crude at 10²¹ per cm³. Phonon drag and polarons are left out, and whether the crystal can be so doped or so heated isn't calculated.", "The remaining notes are on the crystal's structure and ground state.", "The gap in r²SCAN+rVV10 is typically 20 to 30% too narrow, by our tests.", "With spin–orbit coupling a gap in r²SCAN+rVV10 is usually too narrow, so it needn't be nearer the real one than the gap without."], "values": {"net_doping_per_cm3": [1e+18, 1e+19, 1e+20, 1e+21], "seebeck_coefficient_microvolt_per_K": {"300 K": [398, 210, 81, 32], "600 K": [514, 321, 159, 63], "900 K": [594, 398, 219, 91]}, "seebeck_coefficient_with_scattering_by_density_of_states_microvolt_per_K": {"300 K": [336, 150, 27, 7], "600 K": [432, 238, 75, 14], "900 K": [496, 300, 122, 24]}, "seebeck_coefficient_by_axis_microvolt_per_K": {"a": {"300 K": [396, 208, 79, 36], "600 K": [512, 318, 157, 67], "900 K": [593, 397, 219, 97]}, "c": {"300 K": [406, 219, 90, 19], "600 K": [527, 333, 166, 42], "900 K": [597, 400, 216, 64]}}, "conductivity_over_relaxation_time_1e18_per_ohm_m_s": {"300 K": [0.055, 0.53, 4.1, 27], "600 K": [0.044, 0.43, 3.7, 26], "900 K": [0.037, 0.36, 3.3, 24]}, "conductivity_over_relaxation_time_by_axis_1e18_per_ohm_m_s": {"a": {"300 K": [0.069, 0.66, 4.9, 32], "600 K": [0.054, 0.53, 4.5, 31], "900 K": [0.045, 0.44, 4.0, 30]}, "c": {"300 K": [0.028, 0.27, 2.3, 15], "600 K": [0.024, 0.24, 2.2, 14], "900 K": [0.021, 0.21, 2.0, 13]}}, "undoped_seebeck_coefficient_microvolt_per_K": {"900 K": -389}, "undoped_seebeck_coefficient_with_scattering_by_density_of_states_microvolt_per_K": {"900 K": -42}, "undoped_seebeck_coefficient_by_axis_microvolt_per_K": {"a": {"900 K": -280}, "c": {"900 K": -667}}, "undoped_conductivity_over_relaxation_time_1e18_per_ohm_m_s": {"900 K": 9.3e-05}, "undoped_conductivity_over_relaxation_time_by_axis_1e18_per_ohm_m_s": {"a": {"900 K": 0.0001}, "c": {"900 K": 7.9e-05}}, "undoped_carriers_of_each_sign_per_cm3": {"900 K": 880000000000000.0}, "fermi_level_below_the_valence_band_top_eV": {"300 K": [-0.05, 0.01, 0.13, 0.39], "600 K": [-0.18, -0.05, 0.1, 0.37], "900 K": [-0.33, -0.15, 0.05, 0.35]}, "conductivity_mass_in_electron_masses": {"300 K": [0.51, 0.53, 0.69, 1.1], "600 K": [0.64, 0.65, 0.76, 1.1], "900 K": [0.77, 0.77, 0.84, 1.2]}, "seebeck_mass_in_electron_masses": {"300 K": [0.47, 0.49, 0.61, 1.1], "600 K": [0.59, 0.6, 0.71, 1.1], "900 K": [0.72, 0.73, 0.81, 1.1]}, "highest_power_factor_over_relaxation_time_1e10_W_per_m_K2_s": {"300 K": 3.6, "600 K": 12, "900 K": 21}, "doping_at_that_power_factor_per_cm3": {"300 K": 4e+20, "600 K": 4e+20, "900 K": 5e+20}, "seebeck_coefficient_at_that_power_factor_microvolt_per_K": {"300 K": 52, "600 K": 93, "900 K": 123}, "with_a_coefficient_of_at_least_100_microvolt_per_K": {"highest_power_factor_over_relaxation_time_1e10_W_per_m_K2_s": {"300 K": 2.7, "600 K": 12}, "doping_at_that_power_factor_per_cm3": {"300 K": 4e+19, "600 K": 4e+20}, "seebeck_coefficient_at_that_power_factor_microvolt_per_K": {"300 K": 126, "600 K": 101}}, "gap_of_these_bands_eV": 1.8}, "structure": {"cell": {"a": 4.442, "c": 21.86}, "sites": [["Sr", "3a", 0, 0, 0], ["Ca", "3a", 0, 0, 0.4895], ["Te", "3a", 0, 0, 0.2401], ["Se", "3a", 0, 0, 0.7486]], "relaxed_in": "r²SCAN+rVV10", "starting_structure": "a calculated one from the Alexandria database"}, "ground_state": {"method": "r²SCAN+rVV10", "program": "dft", "energy_above_hull_meV_per_atom": 42, "magnetic_order": "none"}, "notes_on_the_results": {"notes": ["The bands have a gap of 1.80 eV, against a gap of 2.04 eV without spin–orbit coupling.", "Within 0.3 eV of their top, the valence bands have maxima at Γ (one valley) and at Γ (one valley, 0.18 eV lower).", "The sums count the calculated bands' states within 1.2 eV of the band edges, with BoltzTraP2's limit on the Fermi function's argument (fd._FD_XMAX) set to 60. For the second set, our script finds the mean squared velocity at each energy in bins of 0.005 meV, on up to eight randomly shifted k-meshes.", "BoltzTraP2 interpolated the bands from 220 k-points that symmetry leaves distinct, and misses further points near the edges by about 1 meV. As a check, the sums were repeated with those further points in the interpolation, with other random shifts. That changes the given tables of Seebeck coefficients and conductivities by 1% or less, with a coefficient's size taken as at least 86 μV/K and at most 500.", "The undoped values hang on the gap, and the coefficient above all on the assumption that electrons and holes have the same relaxation time. At 900 K they hold only for a perfect crystal, since a real one's defects can outnumber so few carriers. At 300 and 600 K so few carriers cross the gap that they aren't given.", "The highest power factor is sought among the dopings of 10¹⁷ to 10²¹ per cm³ that give the coefficient the carriers' own sign, and leave the Fermi level within 0.5 eV of the gap. At 300 and 600 K its coefficient is under 100 μV/K in size, so the carriers' own conduction of heat would leave a poor thermoelectric."]}, "run_times": {"this_property": ["r²SCAN single point, 2 runs (4 atoms): 6 s (108 k-points) and 10 s (338 k-points) on 4 vCPUs (AMD EPYC).", "r²SCAN single point with band energies, 2 runs (4 atoms, 108 k-points): 8 s (bands at 8 k-points) and 13 s (bands at 69 k-points) on 4 vCPUs (AMD EPYC).", "r²SCAN+SOC single point with band energies (4 atoms, 108 k-points, bands at 42 k-points): 29 s on 4 vCPUs (Intel Xeon).", "r²SCAN+SOC single point with band energies, 2 runs (4 atoms, 108 k-points): 12 s (bands at 99 k-points) and 13 s (bands at 119 k-points) on 16 vCPUs (AMD EPYC).", "BoltzTraP2, band interpolation and Boltzmann transport, 2 runs (4 atoms, 8 bands): 15 s (220 irreducible k-points) and 20 s (260 irreducible k-points) on 4 vCPUs (AMD EPYC).", "BoltzTraP2, band interpolation and search for valleys (4 atoms, 8 bands, 220 irreducible k-points): 3 s on 4 vCPUs (AMD EPYC).", "Together these used 14 vCPU-minutes."]}}